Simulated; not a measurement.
{"formula": "Ba3AlHO4", "space_group": "Pnma", "property": "band gap under pressure", "method": {"name": "r²SCAN, from cells of slightly less and more volume with the shape and atoms relaxed, at 0 K", "program": "dft", "known_error": "In our tests of r²SCAN on nine mostly stiff crystals without moments, the gap's dE/d ln V was on average 1.0 eV from the measured one and its dE/dP 7 meV per GPa, though a soft crystal's error per GPa can be many times that."}, "notes": ["The remaining notes are on the crystal's structure and ground state.", "The gap in r²SCAN is typically 20 to 30% too narrow, by our tests."], "caution": "Some of these results are doubtful; see the notes after them.", "structure": {"cell": {"a": 10.483, "b": 8.173, "c": 7.255}, "sites": [["Ba", "4c", 0.0363, 0.25, 0.0982], ["Ba", "8d", 0.1649, 0.0256, 0.602], ["Al", "4c", 0.396, 0.25, 0.8105], ["O", "4c", 0.2316, 0.25, 0.8703], ["O", "4c", 0.4879, 0.25, 0.0163], ["O", "8d", 0.0725, 0.5659, 0.1944], ["H", "4c", 0.2696, 0.25, 0.3391]], "relaxed_in": "r²SCAN", "starting_structure": "a measured one from the Crystallography Open Database"}, "values": {"gap_slope_with_pressure_meV_per_GPa": -2.1, "gap_slope_with_log_volume_eV": 0.15, "least_direct_gap_slope_with_log_volume_eV": 0.64, "hydrostatic_bulk_modulus_GPa": 71.2}, "ground_state": {"method": "r²SCAN", "program": "dft", "energy_above_hull_meV_per_atom": 0, "band_gap_eV": 4.55, "magnetic_order": "none"}, "notes_on_the_results": {"notes": ["With 2% less and more volume (steps of 0.02 in ln V), and the shape and atoms relaxed, the pressure changes by +1.50 and −1.35 GPa, which is a bulk modulus of 71.2 GPa. Each 1% of volume changes a by 0.36%, b by 0.18% and c by 0.46%.", "The r²SCAN gap changes by −4 meV when squeezed and by +2 meV when stretched, so dE/d ln V is 0.15 eV and dE/dP is −2.1 meV per GPa.", "The least direct gap changes by −14 meV when squeezed and by +11 meV when stretched, so its dE/d ln V is 0.64 eV and its dE/dP is −9.0 meV per GPa.", "A slope of under 1 eV in the volume is within the method's error, so even its sign is unsure."]}, "run_times": {"this_property": ["r²SCAN relaxation in a fixed cell, 6 runs (36 atoms, 72 k-points): from 24 s (1 step) to 37 s (4 steps) on 16 vCPUs (AMD EPYC), summing to 3.2 min.", "r²SCAN single point with band energies, 3 runs (36 atoms, 24 k-points, bands at 44 k-points): 17 to 28 s each on 16 vCPUs (AMD EPYC), summing to 70 s.", "Together these used 71 vCPU-minutes."]}}